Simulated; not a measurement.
{"formula": "Mg3Ni2Ga2", "space_group": "Pbcm", "property": "orbital make-up of the electronic states", "method": {"name": "r²SCAN, with Löwdin's projections of the states", "program": "our DFT code", "known_error": "In our tests on 61 crystals, our DFT code and VASP agreed within 0.05 eV on a centre and 1 point on a share nine times in ten, but another choice of orbitals often changes a share by 10 to 60% of itself, and typically moves a centre by 0.1 eV, or by 0.3 for an early metal's d and 0.7 for a metal's p."}, "notes": ["Our DFT code projects the states on free atoms' orbitals, made orthogonal by Löwdin's method, and our own script averages over energy, so counts and shares are approximate.", "A shell's centre is the mean energy of the middle 80% of its filled states, over all its element's atoms, and its marks are the means around their 10% and 90% points. Its count includes its share of the bonds, so a formally empty shell has one too.", "Energies are from the Fermi level, and states are counted down to −12 eV, or −17 for Ga 4s and Ga 4p. A shell may have gaps between its marks, so its centre is a mean and needn't be a level. Weight in a distant band can pull a mark far out, and the centre too.", "Densities of states are of both spins, and are converged to about 5%, except beside narrow peaks and in dips. Those at the Fermi level are averaged over about 0.1 eV, so beside a steep edge they take in its tail.", "The rest of the states lies in shells that aren't named, such as most elements' outer s, or in no orbital, as between the atoms. Most metals' empty p shells aren't projected on, so their neighbours' counts and shares take in part of that weight."], "values": {"filled_shells": {"Ni 3d": {"electrons_per_atom": 9.0, "centre_eV": -1.77, "lower_mark_eV": -2.9, "upper_mark_eV": -0.9}, "Ga 4s": {"electrons_per_atom": 1.5, "centre_eV": -6.63, "lower_mark_eV": -8.6, "upper_mark_eV": -2.5}, "Ga 4p": {"electrons_per_atom": 3.2, "centre_eV": -2.77, "lower_mark_eV": -5.3, "upper_mark_eV": -0.5}}, "states_at_the_fermi_level_per_eV_per_atom": 0.37, "mean_states_per_eV_per_atom_in_ranges_from_the_fermi_level": {"−1.5 to 0 eV": 0.75, "−0.3 to 0 eV": 0.46, "0 to 0.3 eV": 0.28, "0 to 1.5 eV": 0.27}, "shares_at_the_fermi_level_percent": {"Ga 4p": 42, "Ni 3d": 33, "Ga 4s": 4, "the rest": 20}, "states_at_the_fermi_level_per_eV_per_atom_of_its_element": {"Ni 3d": 0.43, "Ga 4s": 0.054, "Ga 4p": 0.54}}, "structure": {"cell": {"a": 5.207, "b": 7.006, "c": 12.479}, "sites": [["Mg", "4d", 0.1215, 0.2431, 0.25], ["Mg", "8e", 0.3585, 0.6038, 0.5975], ["Ni", "8e", 0.1373, 0.5387, 0.0908], ["Ga", "4c", 0.1455, 0.25, 0], ["Ga", "4d", 0.367, 0.5935, 0.25]], "relaxed_in": "r²SCAN", "starting_structure": "a calculated one from the Alexandria database"}, "ground_state": {"method": "r²SCAN", "program": "our DFT code", "energy_above_hull_meV_per_atom": 32, "magnetic_order": "none"}, "notes_on_the_results": {"notes": ["Within 1.5 eV of the Fermi level the density of states, per eV and atom and averaged over about 0.1 eV, is highest (2.33) at the lower end of that range. Within 1.5 eV of the Fermi level it is lowest (0.20) at +0.90 eV."]}, "run_times": {"this_property": ["Our DFT code, r²SCAN single point with density of states (28 atoms, 105 k-points, 780-point k-mesh for the density of states): 2.8 min on 16 vCPUs (Intel Xeon)."]}}